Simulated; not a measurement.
{"formula": "Sr2YMn2AlO7", "space_group": "Ima2", "property": "altermagnetism and spin splitting", "method": {"name": "r²SCAN+U (U = 1.7 eV on Mn)", "program": "dft", "known_error": "Its classing of a given order agreed with a second analysis for all 137 antiferromagnets in our tests, so it is as sure as the calculated order and structure."}, "notes": ["The remaining notes are on the crystal's structure and ground state.", "In our tests on oxides of divalent Mn or Ni, the gap in r²SCAN with a U was mostly too narrow, by up to 1.8 eV.", "r²SCAN+U can choose the wrong magnetic order, or give one to a crystal that really has none."], "caution": "Some of these results are doubtful; see the notes after them.", "values": {"is_altermagnet": false, "largest_spin_moment_within_a_sphere_μB": 4.0, "best_other_order_less_best_altermagnet_meV_per_magnetic_atom": -0.4}, "structure": {"cell": {"a": 21.863, "b": 5.818, "c": 5.625}, "sites": [["Sr", "8c", 0.1553, 0.0245, 0], ["Y", "4a", 0, 0, -0.0101], ["Mn", "8c", 0.0827, 0.502, 0.002], ["Al", "4b", 0.25, 0.5773, 0.9764], ["O", "4b", 0.25, 0.6821, 0.6758], ["O", "8c", 0.0634, 0.2081, 0.2146], ["O", "8c", 0.0729, 0.7006, 0.3021], ["O", "8c", 0.1805, 0.064, 0.5177]], "relaxed_in": "r²SCAN+U (U = 1.7 eV on Mn)", "starting_structure": "a calculated one from the Materials Project"}, "ground_state": {"method": "r²SCAN+U", "program": "dft", "energy_above_hull_meV_per_atom": 49, "magnetic_order": "antiferromagnetic"}, "notes_on_the_results": {"notes": ["In the calculated order, spins are opposed in all of the Mn–Mn pairs at 3.62 Å and in all at 4.03 Å. The real crystal's pattern can be another.", "It isn't an altermagnet, since a translation takes one spin's atoms to the other's, which makes the two spins' bands the same at every k-point. Of the orders that were searched, the best altermagnet lies within 0.5 meV per Mn of it, which is too close to rank. That compares the best order of each sort on the structure and k-points of the search's rougher runs, and so leaves out what each gains by relaxing. The two oppose about the same shares of the near pairs of spins, so a list of orders by those shares may show them as one."]}}